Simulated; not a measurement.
{"formula": "KZnF3", "space_group": "Pm-3m", "property": "the elastic constants, and the bulk, shear and Young's moduli", "method": {"name": "small strains, starting from the crystal as relaxed in SCAN", "program": "VASP 6.6.1", "run_in": "SCAN", "as_run": ["VASP strained the relaxed crystal, in SCAN."], "in_general": "The cell is strained slightly along each independent direction, its atoms are relaxed, and the elastic constants are read from the stresses, in the ground state's own method and magnetic order. The moduli are Hill's means for a dense polycrystal at 0 K. They say how a perfect crystal gives at first, and nothing of when it yields or breaks. Our DFT code, VASP or ABINIT gives the forces and stresses, and our own scripts fit the constants to them. Outside our DFT code they also relax the atoms, and they correct VASP's stress for its cutoff."}, "notes": ["VASP strained the relaxed crystal, in SCAN."], "values": {"bulk_modulus_in_GPa": 89, "shear_modulus_in_GPa": 42, "Young's_modulus_in_GPa": 108}, "structure": {"cell": {"a": 4.03}, "sites": [["K", "1a", 0, 0, 0], ["Zn", "1b", 0.5, 0.5, 0.5], ["F", "3c", 0, 0.5, 0.5]], "relaxed_in": "SCAN", "starting_structure": "a measured one from the Crystallography Open Database"}, "notes_on_the_results": {"notes": ["Elastic constants in GPa (atoms relaxed under strains of about 1%): C₁₁ = 160, C₁₂ = 53.9, C₄₄ = 35.4.", "A polycrystal, by Hill's mean: bulk modulus 89.3 GPa, shear modulus 41.7 GPa, Young's modulus 108 GPa, Poisson's ratio 0.30."]}, "run_times": {"this_calculation": ["The learned potential PET-OMat, finite-difference Hessian to precondition DFT's relaxation, 2 runs (5 atoms): 1 s each on 4 vCPUs (AMD EPYC).", "VASP, SCAN relaxation in a fixed cell for the elastic constants, 2 runs (5 atoms, 7×7×7 k-mesh, 1 step): 52 to 62 s each on 16 vCPUs (AMD EPYC).", "Together these used 31 vCPU-minutes."]}}